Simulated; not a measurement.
{"formula": "CsSc(SeO3)2", "space_group": "Pnma", "property": "relaxed structure and ground state", "method": {"name": "vdW-DF-cx", "program": "VASP 6.6.1", "in_general": "The crystal is relaxed with density functional theory in VASP, a plane-wave PAW code, using vdW-DF-cx, a nonlocal van der Waals functional, with spin. DFT starts from a learned potential's guess (PET-MAD or PET-OMat) where that lies near the starting structure, and from the starting structure too where the guess goes far. A few collinear magnetic orders are tried wherever a moment survives, and the relaxation keeps the starting symmetry unless such an order lowers it. All this is at 0 K, for perfectly ordered crystals, without zero-point energy, spin–orbit coupling or a Hubbard U. VASP gives the energies, forces and stresses, and our own optimiser moves the atoms and the cell, with the stress corrected for the finite cutoff."}, "structure": {"cell": {"a": 17.545, "b": 5.642, "c": 6.87}, "sites": [["Cs", "4c", 0.1084, 0.25, 0.134], ["Sc", "4c", 0.3715, 0.25, 0.158], ["Se", "4c", 0.0302, 0.25, 0.6105], ["Se", "4c", 0.2507, 0.25, 0.6055], ["O", "4c", 0.3195, 0.25, 0.4274], ["O", "4c", 0.4319, 0.25, 0.8859], ["O", "8d", 0.0501, 0.0116, 0.76], ["O", "8d", 0.1958, 0.0142, 0.5316]], "relaxed_in": "vdW-DF-cx", "starting_structure": "a measured one from the Crystallography Open Database", "before_relaxation": {"space_group": "Pnma", "cell": {"a": 17.48, "b": 5.604, "c": 6.992}, "sites": [["Cs", "4c", 0.1062, 0.25, 0.1306], ["Sc", "4c", 0.3698, 0.25, 0.1471], ["Se", "4c", 0.0311, 0.25, 0.6101], ["Se", "4c", 0.2518, 0.25, 0.5848], ["O", "4c", 0.3151, 0.25, 0.407], ["O", "4c", 0.4344, 0.25, 0.8851], ["O", "8d", 0.0524, 0.0128, 0.7529], ["O", "8d", 0.1965, 0.0184, 0.5241]]}}, "values": {"volume_Å3_per_atom": 17.0, "density_g_per_cm3": 4.22, "formation_energy_eV_per_atom": -1.829, "band_gap_eV": 4.25, "least_direct_gap_eV": 4.26, "magnetic_order": "none"}, "measured": ["Measured at 298 K: a = 17.480 Å, b = 5.604 Å and c = 6.992 Å (Song and Ok, Inorganic Chemistry, 2015; COD 4342921). The relaxed volume is 0.7% smaller. In the measured cell, the relaxed fractional coordinates put every atom within 0.17 Å of its measured place. One Se atom's 3 nearest O in the measured crystal lie at a mean of 1.67 Å, and in the relaxed one the same atoms lie at a mean of 1.72 Å. Either the calculation or the measurement may be at fault, since published coordinates are often much less sure than the cell."], "notes_on_the_results": {"notes": ["Relaxed CsSc(SeO₃)₂: space group Pnma, 40 atoms in the primitive cell, 17.00 Å³ per atom, 4.22 g/cm³", "Neighbours: Cs has 12 O at 3.08 to 3.81 Å and 4 Se (1 at 3.55, 2 at 3.76 and 1 at 3.85 Å) [3 more Se at 4.09 to 4.12 Å]. Sc has 6 O at 2.06 to 2.15 Å [ScO₆ octahedron, angles 85 to 97°]. Se1 has 3 O (1 at 1.72 and 2 at 1.73 Å) and 1 Cs at 3.55 Å. Se2 has 3 O at 1.72 Å and 2 Cs at 3.76 Å. O1, O2 and O3 have 1 Se at 1.72 to 1.73 Å, 1 Sc at 2.06 to 2.15 Å (Se–O–Sc 118 to 162°) and 2 Cs at 3.08 to 3.40 Å. O4 has 1 Se at 1.72 Å, 1 Sc at 2.09 Å (Se–O–Sc 138°) and 2 Cs at 3.40 and 3.81 Å.", "Formation energy: −1.829 eV per atom, from bcc Cs (space group Im-3m), hcp Sc (space group P6_3/mmc), trigonal Se (space group P3_121) and O₂ molecules.", "Magnetism: no moments survive from a start with parallel spins.", "Band gap (vdW-DF-cx): 4.25 eV, indirect, from a point near k = (0, 0.25, 0.2) to the zone-boundary point k = (0, 0.5, 0.5). The least direct gap is 4.26 eV, at a point near k = (0.08, 0.03, 0.03). Here k is in the reciprocal axes of the conventional cell."]}, "run_times": {"this_calculation": ["The learned potential PET-MAD, first guess at the structure, which DFT may not use (40 atoms): 14 s on 4 vCPUs (AMD EPYC).", "VASP, vdW-DF-cx single point, 2 runs (40 atoms): 5.2 min (8 k-points, spin-polarised, light settings) and 8.4 min (40 k-points) on 32 vCPUs (AMD EPYC).", "The learned potential PET-OMat, finite-difference Hessian to precondition DFT's relaxation (40 atoms): 15 s on 4 vCPUs (AMD EPYC).", "VASP, vdW-DF-cx relaxation (40 atoms, 8 k-points, 5 steps): 13 min on 32 vCPUs (AMD EPYC).", "VASP, vdW-DF-cx single point with band energies (40 atoms, 16 k-points, bands at 80 k-points): 17 min on 32 vCPUs (AMD EPYC).", "Together these used 23 vCPU-hours."]}}